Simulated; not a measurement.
{"formula": "BaAgP3O9", "space_group": "P2_12_12_1", "property": "surface energy and band edges", "of": {"face": "(1 0 0)", "termination": "O, with PO2 (out of BaAgP3O4) at 1.35 Å, 2 O at 1.90 Å, BaAgP2O2 (out of BaAgP3O4) at 2.47 Å, 2 O at 2.84 Å, O at 2.96 Å and 2 O at 3.80 Å beneath it as cut"}, "method": {"name": "r²SCAN on a slab", "program": "dft"}, "notes": ["The cut isn't flat, but goes round some atoms.", "The cut breaks 8.7 Ba–O (2.71 to 3.06 Å) and 5.8 Ag–O (2.46 to 2.67 Å) bonds per nm², for the two new faces together.", "The slab is bare and stoichiometric. A learned potential (PET-OMat) chose its cut and starting positions, from which r²SCAN relaxed it, with its middle held.", "The remaining notes are on the crystal's structure and ground state.", "r²SCAN puts Cu's and Ag's filled d levels too high, so such a compound's gap is typically 0.8 to 1.5 eV too narrow, and can close."], "caution": "Some of these results are doubtful; see the notes after them.", "values": {"surface_energy_J_per_m2": null, "ionisation_energy_eV": null, "electron_affinity_eV": null}, "structure": {"cell": {"a": 5.91, "b": 11.113, "c": 12.358}, "sites": [["Ag", "4a", 0.1029, 0.0166, 0.3665], ["Ba", "4a", 0.0958, 0.3904, 0.4187], ["P", "4a", 0.0896, 0.2956, 0.6854], ["P", "4a", 0.1055, 0.6537, 0.6432], ["P", "4a", 0.1113, 0.9138, 0.6317], ["O", "4a", -0.0075, 0.0627, 0.9308], ["O", "4a", 0.0139, 1.001, 0.5526], ["O", "4a", 0.0837, 0.1797, 0.763], ["O", "4a", 0.0766, 0.4021, 0.7732], ["O", "4a", 0.1062, 0.7815, 0.5806], ["O", "4a", 0.1154, 0.7979, 0.886], ["O", "4a", 0.1633, 0.0587, 0.1796], ["O", "4a", 0.1733, 0.3673, 0.1978], ["O", "4a", 0.1886, 0.6994, 0.1287]], "relaxed_in": "r²SCAN", "starting_structure": "a measured one from the Crystallography Open Database", "slab": {"atoms": 112, "thickness_A": 11.8, "surface_cell": {"a": 11.11, "b": 12.36, "gamma": 90.0}}}, "ground_state": {"method": "r²SCAN", "program": "dft", "energy_above_hull_meV_per_atom": 0, "magnetic_order": "none"}, "notes_on_the_results": {"notes": ["More than 3.5 Å below the face, neighbouring atoms move 0.5 Å against each other as the slab relaxes, so it may no longer be a piece of this crystal. So its figures are unreliable, and none is given as a value."], "on_the_method": {"known_error": "None applies, since it gives no value."}}, "run_times": {"this_property": ["The learned potential PET-OMat, first guess at the structure, which DFT may not use (56 atoms): 12 s on 4 vCPUs (AMD EPYC).", "The learned potential PET-OMat, screening and relaxations of candidate slabs, 4 runs: from 3.9 min (at most 128 atoms, 1 face) to 16 min (at most 128 atoms, 7 faces) on 16 vCPUs, summing to 35 min.", "r²SCAN relaxation in a fixed cell, 5 runs (cell with vacuum): from 60 s (56 atoms, 6 k-points, 8 steps) to 3.8 min (168 atoms, 3 k-points, 8 steps) on 16 vCPUs (Intel Xeon), summing to 12 min.", "r²SCAN single point, 10 runs: from 24 s (56 atoms, 8 k-points, cell with vacuum) to 3.9 min (168 atoms, 8 k-points, cell with vacuum) on 16 vCPUs (Intel Xeon), summing to 12 min.", "r²SCAN single point with band energies, 2 runs (8 k-points, bands at 18 k-points, cell with vacuum): 3.8 min (112 atoms) and 11 min (168 atoms) on 16 vCPUs (Intel Xeon).", "r²SCAN single point with band energies (56 atoms, 8 k-points, bands at 1 k-point): 85 s on 4 vCPUs (Intel Xeon).", "HSE06 single point with band energies (56 atoms, 8 k-points, bands at 1 k-point): 61 s on 32 vCPUs (Intel Xeon).", "HSE06 single point, 2 runs (cell with vacuum): 3.4 min (56 atoms, 6 k-points) and 5.5 min (112 atoms, 3 k-points) on 16 vCPUs (Intel Xeon).", "Together these used 23 vCPU-hours.", "These runs were for 3 cuts of its faces together."]}}